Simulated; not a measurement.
{"material": "amorphous Si₉₅Mg₅ oxynitride with 13% N", "nominal_atomic_percent": {"Mg": 1.77, "N": 8.41, "O": 56.27, "Si": 33.56}, "how_its_cells_were_made": "The learned potential PET-MAD-S 1.6 cooled 6 melts of about 99 atoms (starting temperature 4000 to 4500 K) at 89 to 99 K/ps, with its pressure corrected to DFT's, to 45% of their starting temperature, and then to 300 K in a few ps. VASP, in r²SCAN+rVV10 without spin, then relaxed each glass's atoms and volume at 0 K. Springs kept the hot anions from pairing. So fast a quench leaves more disorder than a real glass has, and the composition may really crystallise or unmix.", "cell": "Number 5 of 6. One cell's values scatter about the glass's.", "atoms_in_the_cell": {"Mg": 2, "N": 10, "O": 57, "Si": 35}, "structure": {"method": "A learned potential's quench, last relaxed in r²SCAN+rVV10 by our DFT code.", "cubic_cell_side_angstrom": 11.14, "positions_angstrom": {"Mg": [[9.56, 3.89, 8.58], [3.97, 0.86, 9.12]], "N": [[7.96, 10.35, 3.64], [3.17, 3.68, 0.41], [0.6, 4.24, 2.23], [9.77, 0.5, 4.62], [4.57, 9.7, 9.17], [5.07, 1.03, 7.41], [4.44, 9.69, 6.31], [4.75, 7.17, 7.67], [7.34, 7.99, 2.28], [1.79, 6.35, 3.97]], "O": [[1.08, 7.26, 9.84], [5.42, 9.48, 3.79], [9.94, 8.31, 9.19], [5.73, 5.91, 1.51], [8.72, 1.36, 2.17], [9.12, 7.49, 4.27], [8.0, 6.68, 8.51], [9.07, 9.43, 6.02], [5.8, 5.79, 9.69], [10.7, 2.71, 9.34], [9.2, 5.71, 2.37], [3.66, 0.96, 5.0], [6.53, 5.36, 6.22], [2.0, 4.01, 4.6], [3.4, 11.12, 2.67], [3.53, 4.99, 8.94], [1.23, 8.65, 2.44], [10.01, 0.97, 11.09], [8.46, 3.71, 4.63], [1.23, 0.82, 4.31], [3.9, 5.35, 5.81], [0.2, 0.38, 6.8], [2.86, 2.43, 9.2], [6.33, 4.61, 3.8], [7.83, 4.26, 9.65], [2.94, 8.69, 4.38], [7.79, 6.5, 0.02], [10.64, 5.06, 4.66], [5.85, 8.24, 0.09], [9.46, 3.51, 0.9], [2.66, 0.16, 7.47], [2.59, 2.35, 2.67], [1.3, 4.58, 9.96], [10.85, 2.68, 5.6], [7.51, 0.41, 6.29], [3.93, 5.01, 3.11], [7.64, 1.98, 10.97], [10.69, 5.79, 0.3], [3.73, 9.69, 0.56], [6.41, 2.79, 5.87], [0.96, 0.53, 9.47], [4.41, 1.11, 0.45], [10.03, 7.21, 6.75], [1.02, 2.16, 0.48], [0.31, 9.39, 0.0], [10.5, 10.55, 2.21], [5.23, 7.39, 5.07], [5.48, 3.27, 1.74], [5.45, 2.99, 10.2], [10.36, 5.73, 8.9], [3.72, 7.35, 10.2], [9.24, 4.42, 6.88], [0.31, 8.5, 4.91], [9.95, 8.08, 1.75], [5.98, 10.52, 1.68], [1.0, 9.45, 8.43], [7.3, 2.17, 8.32]], "Si": [[9.81, 3.94, 5.5], [6.54, 1.58, 6.95], [2.74, 3.85, 9.84], [4.47, 8.8, 4.85], [11.1, 9.19, 1.58], [6.99, 4.12, 5.19], [9.31, 0.13, 3.03], [1.54, 8.02, 3.91], [7.37, 5.84, 9.74], [9.56, 7.03, 8.26], [0.84, 4.89, 3.82], [3.97, 0.27, 6.45], [4.38, 6.31, 9.15], [6.62, 7.15, 0.98], [4.62, 8.88, 7.76], [1.83, 3.16, 1.46], [3.06, 5.25, 4.45], [8.46, 10.75, 5.27], [0.15, 1.65, 10.32], [1.15, 11.03, 8.01], [0.0, 1.12, 5.35], [10.24, 4.79, 1.48], [6.71, 9.56, 2.82], [8.99, 1.96, 0.71], [4.4, 10.9, 1.42], [0.37, 5.84, 10.08], [8.9, 7.3, 2.68], [4.61, 2.76, 0.48], [0.31, 8.68, 9.68], [5.39, 4.7, 2.53], [5.18, 6.26, 6.22], [2.7, 1.07, 3.67], [9.95, 8.17, 5.46], [7.0, 2.81, 9.77], [4.46, 8.77, 10.58]]}}, "density": {"method": "The volume that VASP's r²SCAN+rVV10 gave after the learned potential's quench.", "known_error": "It was 4% from the measured density (root mean square) in 45 oxide glasses and dense films.", "g_per_cm3": 2.5}, "thermal_conductivity": {"method": "Calculated by the harmonic theory of Allen and Feldman, in r²SCAN+rVV10 without spin, by our plane-wave PAW DFT code. That relaxed the cell's atoms again at its volume, to 0.003 eV/Å, and found its force constants by perturbation theory, at 500 eV and Γ. They were interpolated to 4×4×4 wavevectors, with the long-ranged forces of the Born charges. A mode's diffusivity sums its couplings to the others by the heat flux, and we gave that sum's delta function a Gaussian's standard deviation of 1.5 meV, which is four spacings of the lower half of the modes. The modes have Bose–Einstein statistics, and the structure is frozen at every temperature. Anharmonicity, the long free paths of sound waves, any electrons' heat and a film's interfaces are left out.", "known_error": "It usually reads low, and it failed its check on films. For about 55 bulk oxide glasses at room temperature, it gave a median 0.8 of the measured value, and 0.65 to 1.1 for eight in ten. About a quarter of those were measured as diffusivities, which we multiplied by our own heat capacities. For 19 oxide and nitride films the median was 0.8 too, but that range was 0.5 to 1.6, and it predicted the changes between one laboratory's films no better than assuming none. In–Zn and In–Ga–Zn oxides read 0.45 to 0.75, and no oxide of Hf or Zr could be checked. Other temperatures are nearly unchecked, and the cold values can be much lower still, as Si₃N₄'s was at 100 K.", "at_300_k_w_per_m_k": 1.09, "along_x_y_and_z_at_300_k_w_per_m_k": [1.02, 1.04, 1.19], "by_temperature_w_per_m_k": {"100 K": 0.508, "150 K": 0.731, "200 K": 0.887, "250 K": 1.0, "300 K": 1.09, "400 K": 1.2, "500 K": 1.27, "600 K": 1.32}}, "dielectric_response": {"method": "Perturbation theory in r²SCAN+rVV10 by our DFT code, on a shifted 2×2×2 mesh, with the ions' part from the harmonic modes at Γ. One soft mode can dominate that part in a cell.", "known_error": "These weren't themselves checked against measurements. In 356 oxide cells both constants were a median 2% above those of a method in VASP, whose static constant erred by about 25% against measured oxides. That one was 1.6 to 1.8 times too high for five of nine films with much La or Zr, and only 0.4 to 0.6 of the four highest measured constants, those of Nb₂O₅, SrTa₂O₆, LaLuO₃ and a bismuth borate.", "electronic_dielectric_constant": 2.49, "static_dielectric_constant": 4.97, "mean_born_charges_e": {"Mg": 2.05, "N": -2.0, "O": -1.72, "Si": 3.25}}, "run_times": ["r²SCAN+rVV10 relaxation, perturbation theory with a field and Allen–Feldman sums in our DFT code (104 atoms): 407 s on 16 vCPUs (AMD EPYC)."]}